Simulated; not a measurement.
{"material": "amorphous Ge₃₁Sb₁₆As₁₁Se₄₂", "nominal_atomic_percent": {"As": 11.0, "Ge": 31.0, "Sb": 16.0, "Se": 42.0}, "how_its_cells_were_made": "A learned potential (a NEP) cooled 6 melts of about 100 atoms (starting temperature 1200 K) at 0.7 K/ps, under 0.3 GPa, and another, PET-MAD, annealed them. VASP, in r²SCAN+rVV10 without spin, then relaxed each glass's atoms and volume at 0 K. The melts were cooled under a load, which was chosen to bring six trial glasses near their measured densities. So fast a quench leaves more disorder than a real glass has, and the composition may really crystallise or unmix.", "cells": 6, "density": {"method": "The volume that VASP's r²SCAN+rVV10 gave after the learned potential's quench.", "known_error": "It was about 4% under the measured density in 32 chalcogenide glasses and films.", "g_per_cm3": 4.96}, "thermal_conductivity": {"method": "Calculated by the harmonic theory of Allen and Feldman, in r²SCAN+rVV10 without spin, by our plane-wave PAW DFT code. That relaxed each cell's atoms again at its volume, to 0.003 eV/Å, and found its force constants by perturbation theory, at 300 eV and Γ. They were interpolated to 4×4×4 wavevectors, with the long-ranged forces of the Born charges. Those forces are left out in cells 2 and 3, and the levels there are smeared by 0.05 eV. A mode's diffusivity sums its couplings to the others by the heat flux, and we gave that sum's delta function a Gaussian's standard deviation of 0.39 to 0.42 meV, which is four spacings of the lower half of the modes. The modes have Bose–Einstein statistics, and the structure is frozen at every temperature. Anharmonicity, the long free paths of sound waves, any electrons' heat and a film's interfaces are left out.", "known_error": "It usually reads low, and it failed its check on changes. For about 35 chalcogenide glasses and films at room temperature, it gave a median of about 0.75 of the measured value, and 0.6 to 1.15 for eight in ten. Most bulk selenides read about 0.7, as did Ge₂Sb₂Te₅, the best-measured film, while one laboratory's films and two Te-rich glasses mostly read high. It followed the changes among bulk Ge–Ga–Se glasses, but among like tellurides it did worse than assuming none. Other temperatures are unchecked, and many such glasses soften or crystallise below 600 K.", "numerical_tests": "In tests on about ten chalcogenide cells, another k-point moved the value at 300 K by up to 4%, and the recommended 500 eV by about 1% at most. Leaving out the Born charges' forces lowered it by 2 to 6%. VASP's force constants, with our own sum, gave 7% more in one cell. Twice the atoms moved GeSe₂'s by −1 ± 3%.", "at_300_k_w_per_m_k": 0.171, "its_standard_error_over_the_cells": 0.004, "by_cell_at_300_k_w_per_m_k": {"1": 0.174, "2": 0.178, "3": 0.173, "4": 0.152, "5": 0.171, "6": 0.18}, "thermal_diffusivity_at_300_k_mm2_per_s": 0.121, "by_temperature_w_per_m_k": {"100 K": 0.155, "150 K": 0.164, "200 K": 0.168, "250 K": 0.17, "300 K": 0.171, "400 K": 0.173, "500 K": 0.173, "600 K": 0.173}, "notes_on_the_results": {"cautions": ["Cell 3: Its response to a field was very uneven, or off by over 10% by the program's estimate, so it was run again without the field."]}}, "minimum_thermal_conductivity": {"method": "Cahill and Pohl's formula, for comparison, with the speeds of sound from Voigt's averages of VASP's r²SCAN+rVV10 elastic constants. For those a learned potential proposed how the ions follow a strain.", "known_error": "It reads high. For about 35 chalcogenides, the value at 300 K was a median 1.3 times the measured one, and 1.1 to 2.1 for eight in ten. Such cells' Young's moduli average about 14% under the measured ones, so the speeds are probably a little low.", "longitudinal_and_transverse_speeds_km_per_s": [2.65, 1.49], "at_300_k_w_per_m_k": 0.33, "at_high_temperature_w_per_m_k": 0.34}, "thermodynamics": {"method": "Our harmonic sums over the same r²SCAN+rVV10 modes of our DFT code, at constant volume.", "known_error": "They weren't checked against measurements. They leave out anharmonicity, expansion, the glass transition and the configurational entropy.", "heat_capacity_j_per_g_k": {"100 K": 0.212, "150 K": 0.251, "200 K": 0.27, "250 K": 0.28, "300 K": 0.285, "400 K": 0.291, "500 K": 0.294, "600 K": 0.295}, "vibrational_entropy_at_300_k_j_per_k_and_mole_of_atoms": 40.8, "zero_point_energy_mev_per_atom": 25.9}, "vibrations": {"method": "Our sums over the same harmonic r²SCAN+rVV10 modes and Allen–Feldman diffusivities of our DFT code, with the cells pooled. A participation ratio is 1 where all atoms share a mode's energy equally.", "known_error": "They weren't checked against measurements. In four cells of various glasses, VASP's wavenumbers agreed within about 5 cm⁻¹ (root mean square). So small a cell describes the lowest band poorly, and overstates a localised mode's participation ratio.", "columns": ["per cent of the modes", "their mean diffusivity in mm²/s", "per cent of the conductivity at 300 K", "their mean participation ratio at Γ", "per cent of the infrared intensity at Γ, by the Born charges of cells 1, 4, 5 and 6"], "by_wavenumber_per_cm": {"0 to 20": [1.6, 0.58, 8.0, 0.3, 0.5], "20 to 40": [7.0, 0.336, 20.3, 0.46, 1.9], "40 to 60": [10.3, 0.244, 21.7, 0.47, 2.8], "60 to 80": [11.7, 0.186, 18.7, 0.47, 4.3], "80 to 100": [10.6, 0.137, 12.4, 0.46, 5.8], "100 to 120": [8.2, 0.096, 6.7, 0.39, 5.5], "120 to 140": [4.7, 0.051, 2.0, 0.23, 5.7], "140 to 160": [4.9, 0.035, 1.4, 0.17, 6.9], "160 to 180": [6.5, 0.043, 2.3, 0.19, 12.5], "180 to 200": [7.6, 0.038, 2.3, 0.18, 10.7], "200 to 220": [6.9, 0.028, 1.5, 0.14, 9.0], "220 to 240": [5.5, 0.019, 0.8, 0.11, 9.7], "240 to 260": [5.5, 0.022, 0.9, 0.12, 9.6], "260 to 280": [5.5, 0.016, 0.6, 0.09, 8.8], "280 to 300": [2.8, 0.009, 0.2, 0.05, 4.8], "300 to 320": [0.7, 0.007, 0.0, 0.05, 1.5]}}, "dielectric_response": {"method": "Perturbation theory in r²SCAN+rVV10 by our DFT code, on one shifted k-point, with the ions' part from the harmonic modes at Γ. One soft mode can dominate that part in a cell, so these are medians over cells 1, 4, 5 and 6.", "known_error": "These weren't checked against measurements, and defect levels in a quenched cell's gap can inflate them. In 99 chalcogenide cells the electronic constant was a median 6% above that of a method in VASP, and the static one 9%. In cells 1, 4, 5 and 6, the program warned that the k-points may be too few for this response.", "electronic_dielectric_constant": 12.5, "static_dielectric_constant": 21.4, "mean_born_charges_e": {"As": -0.44, "Ge": 1.93, "Sb": 1.46, "Se": -1.92}}, "run_times": ["r²SCAN+rVV10 relaxation, perturbation theory with a field and Allen–Feldman sums in our DFT code, 5 runs (97 to 103 atoms): 995 to 1,269 s each on 16 vCPUs (AMD EPYC).", "r²SCAN+rVV10 relaxation, perturbation theory and Allen–Feldman sums in our DFT code, 2 runs (97 to 103 atoms): 720 to 857 s each on 16 vCPUs (AMD EPYC)."]}